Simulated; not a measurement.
{"formula": "InCl3", "space_group": "C2/m", "property": "effective masses", "method": {"name": "r²SCAN+rVV10 without spin–orbit coupling or phonons, as the bare bands' conductivity masses, averaged over each edge's carriers at 300 K", "program": "The DFT code and BoltzTraP2 26.3.1", "known_error": "We have no test on bands as narrow as its holes', whose masses depend strongly on the functional, and whose real carriers often hop as small polarons, while in our tests the electrons' masses of 12 semiconductors were 8% off HSE06's."}, "notes": ["The layers lie in the ab plane.", "A carrier's mass is the harmonic mean over directions.", "The distance to the next band is the least at one k-point, among the states within 0.1 eV of the edge.", "Coordinates of k are in the reciprocal axes of the conventional cell.", "The remaining notes are on the crystal's structure and ground state.", "The gap of a halide in r²SCAN+rVV10 is typically 25 to 35% too narrow, by our tests."], "values": {"electron_mass_mₑ": 0.56, "electron_masses_by_direction_mₑ": {"at 12° from [101]": 0.53, "at 11° from [10−1]": 0.57, "along b": 0.59}, "electron_mass_within_layers_mₑ": 0.58, "electron_density_of_states_mass_mₑ": 0.54, "effective_density_of_conduction_states_at_300_K_per_cm3": 1e+19, "conduction_bottom_at": "Γ", "distance_to_the_next_conduction_band_eV": 0.63, "hole_mass_mₑ": 3.2, "hole_masses_by_direction_mₑ": {"at 10° from [101]": 1.6, "at 9° from [10−1]": 6.1, "along b": 6.8}, "hole_mass_within_layers_mₑ": 5.0, "hole_density_of_states_mass_mₑ": 4.4, "effective_density_of_valence_states_at_300_K_per_cm3": 2.3e+20, "valence_top_at": "zone-boundary point k = (0, 1, 0)", "distance_to_the_next_valence_band_eV": 0.01}, "structure": {"cell": {"a": 6.413, "b": 11.092, "c": 6.277, "beta": 109.52}, "sites": [["In", "4g", 0, 0.1664, 0], ["Cl", "4i", 0.2269, 0, 0.2457], ["Cl", "8j", 0.2458, 0.1751, 0.758]], "relaxed_in": "r²SCAN+rVV10", "starting_structure": "a calculated one from the Materials Cloud three-dimensional crystals database, as copied in the data set Massive Atomic Diversity"}, "ground_state": {"method": "r²SCAN+rVV10", "program": "dft", "energy_above_hull_meV_per_atom": 0, "magnetic_order": "none"}, "run_times": {"this_property": ["r²SCAN+rVV10 single point with band energies, 5 runs (8 atoms, 40 k-points): from 6 s (bands at 88 k-points) to 13 s (bands at 263 k-points) on 16 vCPUs (AMD EPYC), summing to 52 s.", "BoltzTraP2, band interpolation and Boltzmann transport (8 atoms, 7 bands, 605 irreducible k-points): 12 s on 4 vCPUs (AMD EPYC).", "Together these used 15 vCPU-minutes."]}}